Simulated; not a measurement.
{"formula": "CaCu2F8", "space_group": "I422", "property": "Seebeck coefficient against doping and temperature", "of": {"carriers": "electrons"}, "method": {"name": "Boltzmann equation at a constant relaxation time, on r²SCAN's bands with spin–orbit coupling", "program": "The DFT code and BoltzTraP2 26.3.1", "known_error": "In our only tests with gaps over 1 eV in r²SCAN, on three oxides and TiCoSb, whose gaps reach 2.2 eV, it fell short of all 14 measured coefficients, typically by a third."}, "notes": ["BoltzTraP2 interpolated the bands from 80 k-points that symmetry leaves distinct, and misses further points near the edges by about 1 meV.", "Each mass is that of one parabolic band with as many electrons and the same conductivity or Seebeck coefficient.", "The values without an axis are for grains of all orientations side by side.", "While one sign of carrier conducts, the coefficient depends on how the relaxation time changes with energy, and not on its length. The second set of values has scattering in proportion to the density of states, which in doped crystals missed measurements by more, nearly always falling short, and sometimes had the wrong sign.", "Doping only moves the Fermi level in the static crystal's bands, which is crude at 10²¹ per cm³. Phonon drag and polarons are left out, and whether the crystal can be so doped or so heated isn't calculated.", "The remaining notes are on the crystal's structure and ground state.", "In our tests on oxides and fluorides of Cu or Ag that is beyond divalent, the gap in r²SCAN was typically 45 to 65% narrower than HSE06's, which may itself be too wide."], "caution": "Some of these results are doubtful; see the notes after them.", "structure": {"cell": {"a": 5.328, "c": 10.213}, "sites": [["Ca", "2a", 0, 0, 0], ["Cu", "4d", 0, 0.5, 0.25], ["F", "16k", 0.1607, 0.327, 0.8698]], "relaxed_in": "r²SCAN", "starting_structure": "a calculated one from the Alexandria database"}, "values": {"net_doping_per_cm3": [1e+18, 1e+19, 1e+20, 1e+21], "seebeck_coefficient_microvolt_per_K": {"300 K": [-734, -536, -339, -152], "600 K": [-810, -612, -414, -218], "900 K": [-838, -645, -447, -248]}, "seebeck_coefficient_with_scattering_by_density_of_states_microvolt_per_K": {"300 K": [-674, -476, -280, -96], "600 K": [-759, -561, -363, -168], "900 K": [-802, -606, -408, -211]}, "seebeck_coefficient_by_axis_microvolt_per_K": {"a": {"300 K": [-742, -543, -347, -163], "600 K": [-823, -624, -426, -231], "900 K": [-841, -653, -455, -256]}, "c": {"300 K": [-730, -532, -335, -145], "600 K": [-802, -604, -406, -209], "900 K": [-837, -639, -441, -242]}}, "conductivity_over_relaxation_time_1e18_per_ohm_m_s": {"300 K": [0.0069, 0.069, 0.68, 6.0], "600 K": [0.0041, 0.041, 0.4, 3.7], "900 K": [0.0027, 0.027, 0.27, 2.5]}, "conductivity_over_relaxation_time_by_axis_1e18_per_ohm_m_s": {"a": {"300 K": [0.0037, 0.037, 0.37, 3.4], "600 K": [0.0024, 0.024, 0.24, 2.2], "900 K": [0.0017, 0.017, 0.17, 1.6]}, "c": {"300 K": [0.013, 0.13, 1.3, 11], "600 K": [0.0074, 0.074, 0.73, 6.6], "900 K": [0.0048, 0.048, 0.47, 4.4]}}, "undoped_seebeck_coefficient_microvolt_per_K": {"900 K": -379}, "undoped_seebeck_coefficient_with_scattering_by_density_of_states_microvolt_per_K": {"900 K": -621}, "undoped_seebeck_coefficient_by_axis_microvolt_per_K": {"a": {"900 K": 47}, "c": {"900 K": -979}}, "undoped_conductivity_over_relaxation_time_1e18_per_ohm_m_s": {"900 K": 0.00027}, "undoped_conductivity_over_relaxation_time_by_axis_1e18_per_ohm_m_s": {"a": {"900 K": 0.00024}, "c": {"900 K": 0.00034}}, "undoped_carriers_of_each_sign_per_cm3": {"900 K": 6.8e+16}, "fermi_level_above_the_conduction_band_bottom_eV": {"300 K": [-0.16, -0.1, -0.04, 0.03], "600 K": [-0.39, -0.27, -0.15, -0.02], "900 K": [-0.64, -0.46, -0.28, -0.1]}, "conductivity_mass_in_electron_masses": {"300 K": [4.1, 4.1, 4.2, 4.7], "600 K": [6.9, 6.9, 7.0, 7.6], "900 K": [10, 10, 10, 11]}, "seebeck_mass_in_electron_masses": {"300 K": [6.5, 6.5, 6.4, 6.2], "600 K": [5.8, 5.8, 5.8, 5.6], "900 K": [5.0, 5.0, 5.0, 4.8]}, "highest_power_factor_over_relaxation_time_1e10_W_per_m_K2_s": {"300 K": 14, "600 K": 18, "900 K": 16}, "doping_at_that_power_factor_per_cm3": {"300 K": 8e+20, "600 K": 1e+21, "900 K": 1e+21}, "seebeck_coefficient_at_that_power_factor_microvolt_per_K": {"300 K": -172, "600 K": -218, "900 K": -248}, "gap_of_these_bands_eV": 1.74}, "ground_state": {"method": "r²SCAN", "program": "dft", "energy_above_hull_meV_per_atom": 75, "magnetic_order": "none"}, "notes_on_the_results": {"notes": ["The bands have a gap of 1.74 eV, against a gap of 1.76 eV without spin–orbit coupling.", "Within 0.3 eV of their bottom, the conduction bands have minima at the zone-boundary point k = (0.5, 0.5, 0) (2 valleys) and at Γ (one valley, 0.12 eV higher). Here k is in the reciprocal axes of the conventional cell. Valleys with a barrier of under 15 meV between them count as one.", "The undoped values hang on the gap, and the coefficient above all on the assumption that electrons and holes have the same relaxation time. At 900 K they hold only for a perfect crystal, since a real one's defects can outnumber so few carriers. At 900 K the coefficient can be tens of μV/K off, since the sums count no state over 18 kT from the Fermi level. At 300 and 600 K the gap is too wide for the sums to give them.", "The highest power factor is sought among the dopings of 10¹⁷ to 10²¹ per cm³ that give the coefficient the carriers' own sign, and leave the Fermi level within 0.5 eV of the gap. At 600 and 900 K it is still rising at one of those limits.", "The remaining notes are on the crystal's structure and ground state.", "The crystal's relaxation began in space group I222 with 11 atoms in the primitive cell, and ended within 0.03 Å of the higher symmetry of space group I422."]}, "run_times": {"this_property": ["r²SCAN+SOC single point with band energies, 2 runs (11 atoms, 72 k-points): 18 s (bands at 48 k-points) and 20 s (bands at 72 k-points) on 16 vCPUs (AMD EPYC).", "BoltzTraP2, band interpolation and Boltzmann transport (11 atoms, 30 bands, 80 irreducible k-points): 11 s on 4 vCPUs (AMD EPYC).", "BoltzTraP2, band interpolation and search for valleys (11 atoms, 30 bands, 80 irreducible k-points): 5 s on 4 vCPUs (AMD EPYC).", "Together these used 11 vCPU-minutes."]}}